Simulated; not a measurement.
{"formula": "CsNpCl6", "space_group": "R-3m", "property": "relaxed structure and formation energy", "method": {"name": "r²SCAN+U (U = 1 eV on Np)", "program": "dft", "known_error": "On 18 oxides and halides of Np and Pu in our tests, each left out of the fit of its elements' energies, it missed measured formation enthalpies by 0.04 eV per atom on average, but, partly against estimated enthalpies, it put some halides 0.05 to 0.27 too low."}, "notes": ["A learned potential took the relaxation's first steps, and DFT finished it. No distortion of lower symmetry was looked for, except any that an order of spins or orbitals brings, so the crystal may be unstable against one.", "The values with spin–orbit coupling rest on a further run, with no atom moved and the spins started along c. All the others leave it out.", "The hull is built from a list of measured and predicted phases of these elements, in the same method. Most of those were relaxed by a learned potential and then loosely by DFT, which in a few left the potential's cell as it was.", "The energies of the metals with a U, and of O₂, F₂ and Cl₂, each have a shift that is fitted to measured formation enthalpies.", "In our tests on halides, partly against estimated enthalpies, the method favoured trivalent Np too much, by up to 0.25 eV per atom, which bears on the energy above the hull.", "The formation energy is relative to bcc Cs, Np's fitted energy and Cl₂'s fitted energy.", "Our list of phases has no other structure of this formula, so none was compared.", "The moments on neptunium are the spins alone, without the orbital moment, which opposes the spin and is usually as large or larger. The real moments on neptunium, and their order, may be quite different, or they may vanish.", "Neptunium has no stable isotope, so this crystal is radioactive.", "Its gap is called direct or indirect in the zone of the magnetic cell, which is twice as large as the crystal's primitive cell and folds its bands.", "The formation energy isn't corrected for spin–orbit coupling.", "In our tests on NpO₂ and PuO₂, the gap in r²SCAN+U was 0.9 to 1.4 eV too narrow (against the measured gaps in McCleskey et al., J. Appl. Phys. 113, 013515, 2013).", "r²SCAN+U can choose the wrong magnetic order, or give one to a crystal that really has none."], "caution": "Some of these results are doubtful; see the notes after them.", "values": {"formation_energy_eV_per_atom": -1.915, "energy_above_hull_meV_per_atom": 17, "band_gap_eV": 1.43, "gap_is_direct": false, "least_direct_gap_eV": 1.46, "density_g_per_cm3": 3.6, "volume_Å3_per_atom": 33.56, "magnetic_order": "antiferromagnetic", "kind_of_order_is_decided_in_this_method": true, "net_moment_μB_per_formula_unit": 0.0, "band_gap_with_spin_orbit_eV": 1.34, "dimensions_of_bonding": 3, "is_polar": false, "nearest_neighbours_Å": {"Np–Cl": 2.52, "Cs–Cl": 3.74}, "neighbours": {"Cs": "12 Cl (6 at 3.74 and 6 at 3.75 Å)", "Np": "6 Cl at 2.52 Å [NpCl₆ octahedron]", "Cl": "1 Np at 2.52 Å and 2 Cs at 3.74 and 3.75 Å"}, "lowest_mixture_of_other_formulas": [{"formula": "Cs2NpCl6", "space_group": "P-3m1", "share_of_atoms": 0.562, "formation_energy_eV_per_atom": -2.292, "structure_is_by_analogy": true}, {"formula": "NpCl4", "space_group": "C2/m", "share_of_atoms": 0.312, "formation_energy_eV_per_atom": -2.055, "structure_is_by_analogy": true}, {"formula": "Cl2", "share_of_atoms": 0.125}], "energy_above_that_mixture_meV_per_atom": 17}, "structure": {"cell": {"a": 10.029, "c": 9.249}, "sites": [["Cs", "3a", 0, 0, 0], ["Np", "3b", 0, 0, 0.5], ["Cl", "18h", 0.1178, 0.8822, 0.66]], "relaxed_in": "r²SCAN+U (U = 1 eV on Np)", "before_relaxation": {"source": "a calculated one from the Alexandria database", "space_group": "R-3m", "cell": {"a": 10.312, "c": 9.441}, "sites": [["Cs", "3a", 0, 0, 0], ["Np", "3b", 0, 0, 0.5], ["Cl", "18h", 0.1144, 0.8856, 0.6573]]}}, "notes_on_the_results": {"notes": ["The NpCl₄ in the mixture lies 8 meV per atom below a measured form, which is in space group I4_1/amd (COD 4031207).", "The relaxed crystal is itself among the listed phases, one from Alexandria.", "An order of the f orbitals strains the crystal by up to 0.7% and shifts atoms by up to 0.01 Å, which is averaged out in the structure that is given.", "Occupations of the f shells' natural orbitals, out of 1 for each spin, with U = 1 eV on Np: Np, majority 1.00 × 2, 0.36, 0.35, 0.17, 0.10 × 2 and minority 0.16 × 2, 0.15, 0.08, 0.07, 0.04, 0.00. These 5f orbitals are found without spin–orbit coupling, which would mix them, so the real states are combinations of them.", "The electrons with a U may settle in several states, and this is the lowest that a search found in this cell. The orbitals with a U have less symmetry than the starting structure, and the atoms were free to follow."]}, "run_times": {"relaxation_and_ground_state": ["The learned potential PET-OMat, first guess at the structure, which DFT may not use (8 atoms): 10 s on 4 vCPUs (AMD EPYC).", "r²SCAN+U single point, 21 runs: from 14 s (8 atoms, 24 k-points, spin-polarised, light settings) to 60 s (8 atoms, 54 k-points, spin-polarised) on 4 vCPUs, summing to 11 min.", "r²SCAN+U search for the lowest filling of the orbitals, 3 runs (spin-polarised, light settings): from 20 s (16 atoms, 8 k-points) to 2.4 min (8 atoms, 3×3×3 k-mesh) on 4 vCPUs, summing to 3.3 min.", "r²SCAN+U relaxation (8 atoms, 54 k-points, spin-polarised, 13 steps): 4.3 min on 4 vCPUs (AMD EPYC).", "r²SCAN+U relaxation, 6 runs (spin-polarised): from 21 s (8 atoms, 45 k-points, 2 steps) to 2.3 min (16 atoms, 96 k-points, 2 steps) on 16 vCPUs (AMD EPYC), summing to 7.4 min.", "r²SCAN+U single point with band energies, 3 runs (16 atoms, spin-polarised): from 28 s (12 k-points, bands at 12 k-points) to 2.0 min (96 k-points, bands at 59 k-points) on 16 vCPUs (AMD EPYC), summing to 3.8 min.", "r²SCAN+U+SOC single point with band energies (16 atoms, 12 k-points, bands at 12 k-points): 98 s on 16 vCPUs (AMD EPYC).", "Together these used 4.7 vCPU-hours."]}}